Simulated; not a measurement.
{"material": "LaInO₃/BiScO₃ on BiScO₃(001)", "family": "junctions of perovskite oxides", "design": {"substrate": "BiScO3", "face": "001", "first": "LaInO3", "second": "BiScO3"}, "junction": "LaInO₃/BiScO₃ on BiScO₃(001)", "structure": "perovskite", "substrate": "BiScO₃", "face": "(001)", "method": {"program": "dft", "version": "0.2.0 for most permittivities and relaxations of superlattices", "settings": "PAW at 520 eV. Each layer is relaxed in r²SCAN as a strained bulk crystal. Its band edges are those of a dielectric-dependent hybrid, which is PBE0 with its share of exact exchange set once to the inverse of the layer's electronic permittivity in r²SCAN. r²SCAN adds the shifts from a finer k-mesh and from spin–orbit coupling. The potentials at the atoms of an r²SCAN superlattice line up the two layers, whose middles are held while the interfaces relax, and the barriers are the mean of its two interfaces'."}, "check_against_measurements": {"summary": "The barrier for holes was compared with five measured junctions (Schafranek et al., 2011; Treske et al., 2015; Baniecki et al., 2017; Kim et al., 2019; Hoffmann et al., 2026), which are too few for a verdict. Two of the five are photoemission values that their authors think 0.3 and 0.4 eV too small, and two more junctions were left out since laboratories disagree. Its mean error was 0.58 eV in a value, more than the measured values' mean size of 0.34 eV, and 0.43 eV in a change between two junctions, which beats predicting no change (0.73 eV) only through one of the five. Two barriers calculated as 1.1 eV were measured as 0.16 and 0.30 eV, and one calculated as −0.54 eV as 0.15 eV. HSE06, which hadn't been chosen beforehand, did better on the same five, with 0.37 eV in a value and 0.16 eV in a change. The barrier for electrons did worse than predicting no change, with a mean error of 1.2 eV on six junctions, whose values were derived from valence offsets and gaps, or from tunnelling fits that their authors call underestimates (Kim et al., 2017 and 2019; Cho et al., 2021). Alloys and the gaps are unchecked.", "properties": {"barrier for holes": {"bar": "missed, with too few cases, an error in a change of 0.43 eV, against a bar of 0.35 and 0.73 for predicting no change, and an error in a value of 0.58 eV, against a bar of 0.17", "least_change_taken_as_resolved": "0.75 eV"}}, "failed": {"barrier for electrons": "an error in a change of 0.83 eV, against a bar of 0.13 and 0.27 for predicting no change"}}, "warnings": "An alloy is one small ordered cell, the interfaces are undoped, and the atoms don't vibrate. Whether a layer could be grown, or would relax its strain, separate or take another structure, is untested. Each bulk layer keeps a centre of inversion, so a ferroelectric is calculated unpolarised. The superlattice's free planes can polarise. In five junctions with a titanate, barring their moves in the plane changed the r²SCAN line-up by up to 0.05 eV. Relaxed in the DFT code's r²SCAN, eleven alloys' lattice constants lay from 0.1% below to 0.8% above the interpolated ones, so an alloy's strains can be out by that much. Two B cations in equal amounts are in rock-salt order, whose gap may be far from a random alloy's. The layers share an AO plane at one interface and a BO₂ plane at the other, and the barriers are the mean of the two. Those planes leave no charge even where the cations' valences differ, so any electron gas is left out.", "definitions": "The barrier for electrons is the second layer's conduction edge less the first's, and that for holes is the first's valence edge less the second's. Of the four methods, the last is the result, and the only one that the check against measurements speaks of. The substrate only sets the lattice in the plane. Strain is positive under tension, against a lattice that in an alloy is interpolated linearly between calculated ones.", "barriers_from_the_first_layer_into_the_second_eV": {"r²SCAN": {"electrons": -0.14, "holes": -0.191}, "HSE06": {"electrons": -0.122, "holes": -0.414}, "dielectric-dependent hybrid": {"electrons": -0.274, "holes": -0.65}, "that hybrid with spin–orbit coupling": {"electrons": -0.802, "holes": -0.617}}, "calculated_alignment": "straddling (type I)", "layers": [{"material": "LaInO₃", "is_an_ordered_model_of_an_alloy": false, "strains_along_the_cell_vectors_in_the_plane_percent": [-2.43, -2.43], "principal_strains_in_the_plane_percent": [-2.43, -2.43], "strain_along_the_growth_percent": 2.81, "mean_bonds_A": {"In–O": 2.153}, "mean_B_O_B_angles_degrees": {"in the plane": 143.7, "across the plane": 146.0}, "electronic_permittivity_r2scan": 4.46, "share_of_exact_exchange": 0.224, "orbitals_of_the_edges_r2scan": {"valence": {"O 2p": 0.927, "In 4d": 0.061, "La 4f": 0.008}, "conduction": {"O 2s": 0.253, "O 2p": 0.154, "In 5s": 0.332, "La 5s": 0.023, "La 6s": 0.225, "La 4f": 0.011}}, "gap_eV": {"r²SCAN": 3.578, "HSE06": 4.416, "dielectric-dependent hybrid": 4.906, "that hybrid with spin–orbit coupling": 4.906}, "structure_before_relaxing_A": {"symbols": ["O", "O", "O", "O", "O", "O", "O", "O", "O", "O", "O", "O", "In", "In", "In", "In", "La", "La", "La", "La"], "cell": [[5.697, 0.0, 0.0], [0.0, 5.697, 0.0], [0.0, 0.0, 8.379877]], "positions": [[1.281825, 1.566675, -0.209512], [4.130325, 1.281825, 0.209512], [1.566675, 4.415175, -0.209512], [4.415175, 4.130325, 0.209512], [0.28483, 0.0, 2.094969], [2.56367, 2.8485, 2.094969], [1.281825, 1.566675, 4.39945], [4.130325, 1.281825, 3.980426], [1.566675, 4.415175, 4.39945], [4.415175, 4.130325, 3.980426], [-0.28483, 0.0, 6.284908], [3.13333, 2.8485, 6.284908], [0.0, 0.0, 0.0], [2.8485, 2.8485, 0.0], [0.0, 0.0, 4.189938], [2.8485, 2.8485, 4.189938], [2.8485, 0.0, 2.094969], [0.0, 2.8485, 2.094969], [2.8485, 0.0, 6.284908], [0.0, 2.8485, 6.284908]]}, "structure_after_relaxing_A": {"symbols": ["O", "O", "O", "O", "O", "O", "O", "O", "O", "O", "O", "O", "In", "In", "In", "In", "La", "La", "La", "La"], "cell": [[5.697, 0.0, 0.0], [0.0, 5.697, 0.0], [0.0, 0.0, 8.488818]], "positions": [[1.134116, 1.710686, 7.969197], [3.982616, 1.137814, 0.519621], [1.714384, 4.559186, 7.969197], [4.562884, 3.986314, 0.519621], [0.614206, 0.208867, 2.122205], [2.234294, 3.057367, 2.122205], [1.134116, 1.710686, 4.76403], [3.982616, 1.137814, 3.724788], [1.714384, 4.559186, 4.76403], [4.562884, 3.986314, 3.724788], [5.082794, -0.208867, 6.366614], [3.462706, 2.639633, 6.366614], [0.0, -0.0, 0.0], [2.8485, 2.8485, 0.0], [-0.0, -0.0, 4.244409], [2.8485, 2.8485, 4.244409], [2.929678, -0.259413, 2.122205], [-0.081178, 2.589087, 2.122205], [2.767322, 0.259413, 6.366614], [0.081178, 3.107913, 6.366614]]}}, {"material": "BiScO₃", "is_an_ordered_model_of_an_alloy": false, "strains_along_the_cell_vectors_in_the_plane_percent": [0.0, 0.0], "principal_strains_in_the_plane_percent": [0.0, 0.0], "strain_along_the_growth_percent": -0.16, "mean_bonds_A": {"Sc–O": 2.121}, "mean_B_O_B_angles_degrees": {"in the plane": 143.6, "across the plane": 142.8}, "electronic_permittivity_r2scan": 6.05, "share_of_exact_exchange": 0.165, "orbitals_of_the_edges_r2scan": {"valence": {"O 2p": 0.789, "Sc 4s": 0.006, "Sc 3d": 0.02, "Bi 6s": 0.156, "Bi 6p": 0.023}, "conduction": {"O 2s": 0.134, "O 2p": 0.118, "Sc 3s": 0.005, "Sc 4s": 0.014, "Sc 3d": 0.204, "Bi 6p": 0.523}}, "gap_eV": {"r²SCAN": 3.247, "HSE06": 3.88, "dielectric-dependent hybrid": 3.983, "that hybrid with spin–orbit coupling": 3.488}, "structure_before_relaxing_A": {"symbols": ["O", "O", "O", "O", "O", "O", "O", "O", "O", "O", "O", "O", "Sc", "Sc", "Sc", "Sc", "Bi", "Bi", "Bi", "Bi"], "cell": [[5.697, 0.0, 0.0], [0.0, 5.697, 0.0], [0.0, 0.0, 8.057]], "positions": [[1.281825, 1.566675, -0.201419], [4.130325, 1.281825, 0.201419], [1.566675, 4.415175, -0.201419], [4.415175, 4.130325, 0.201419], [0.284858, 0.0, 2.01425], [2.563642, 2.8485, 2.01425], [1.281825, 1.566675, 4.229919], [4.130325, 1.281825, 3.827081], [1.566675, 4.415175, 4.229919], [4.415175, 4.130325, 3.827081], [-0.284858, 0.0, 6.04275], [3.133358, 2.8485, 6.04275], [0.0, 0.0, 0.0], [2.8485, 2.8485, 0.0], [0.0, 0.0, 4.0285], [2.8485, 2.8485, 4.0285], [2.8485, 0.0, 2.01425], [0.0, 2.8485, 2.01425], [2.8485, 0.0, 6.04275], [0.0, 2.8485, 6.04275]]}, "structure_after_relaxing_A": {"symbols": ["O", "O", "O", "O", "O", "O", "O", "O", "O", "O", "O", "O", "Sc", "Sc", "Sc", "Sc", "Bi", "Bi", "Bi", "Bi"], "cell": [[5.697, 0.0, 0.0], [0.0, 5.697, 0.0], [0.0, 0.0, 8.04404]], "positions": [[1.068985, 1.7568, 7.595729], [3.917485, 1.0917, 0.448311], [1.779515, 4.6053, 7.595729], [4.628015, 3.9402, 0.448311], [0.65418, 0.176827, 2.01101], [2.19432, 3.025327, 2.01101], [1.068985, 1.7568, 4.470331], [3.917485, 1.0917, 3.573709], [1.779515, 4.6053, 4.470331], [4.628015, 3.9402, 3.573709], [5.04282, -0.176827, 6.03303], [3.50268, 2.671673, 6.03303], [0.0, -0.0, -0.0], [2.8485, 2.8485, -0.0], [0.0, -0.0, 4.02202], [2.8485, 2.8485, 4.02202], [2.891847, -0.20082, 2.01101], [-0.043347, 2.64768, 2.01101], [2.805153, 0.20082, 6.03303], [0.043347, 3.04932, 6.03303]]}}], "superlattice": {"thicknesses_A": {"BiScO₃": 22.1, "LaInO₃": 27.6}, "atoms_held": [1, 3, 6, 8, 11, 14, 17, 20, 23, 26, 29, 31, 34, 36, 39, 42, 45, 48, 51, 53, 56, 59, 63, 66, 70, 73, 76, 79, 82, 85, 89, 92, 95, 98, 102, 105, 108, 111, 115, 118], "structure_before_relaxing_A": {"symbols": ["O", "O", "O", "O", "O", "O", "O", "O", "O", "O", "O", "O", "O", "O", "O", "O", "O", "O", "O", "O", "O", "O", "O", "O", "O", "O", "O", "O", "O", "O", "O", "O", "O", "Sc", "Sc", "Sc", "Sc", "Sc", "Sc", "Sc", "Sc", "Sc", "Sc", "Sc", "Bi", "Bi", "Bi", "Bi", "Bi", "Bi", "Bi", "Bi", "Bi", "Bi", "Bi", "O", "O", "O", "O", "O", "O", "O", "O", "O", "O", "O", "O", "O", "O", "O", "O", "O", "O", "O", "O", "O", "O", "O", "O", "O", "O", "O", "O", "O", "O", "O", "O", "O", "O", "O", "O", "O", "O", "O", "In", "In", "In", "In", "In", "In", "In", "In", "In", "In", "In", "In", "In", "La", "La", "La", "La", "La", "La", "La", "La", "La", "La", "La", "La", "La"], "cell": [[5.697, 0.0, 0.0], [0.0, 5.697, 0.0], [0.0, 0.0, 49.709768]], "positions": [[1.068985, 1.7568, 49.261458], [1.068985, 1.7568, 7.595729], [1.068985, 1.7568, 15.639769], [3.917485, 1.0917, 8.492351], [3.917485, 1.0917, 16.536391], [1.779515, 4.6053, 49.261458], [1.779515, 4.6053, 7.595729], [1.779515, 4.6053, 15.639769], [4.628015, 3.9402, 8.492351], [4.628015, 3.9402, 16.536391], [0.65418, 0.176827, 2.01101], [0.65418, 0.176827, 10.05505], [0.65418, 0.176827, 18.09909], [2.19432, 3.025327, 2.01101], [2.19432, 3.025327, 10.05505], [2.19432, 3.025327, 18.09909], [1.068985, 1.7568, 4.470331], [1.068985, 1.7568, 12.514371], [1.068985, 1.7568, 20.558411], [3.917485, 1.0917, 3.573709], [3.917485, 1.0917, 11.617749], [3.917485, 1.0917, 19.661789], [1.779515, 4.6053, 4.470331], [1.779515, 4.6053, 12.514371], [1.779515, 4.6053, 20.558411], [4.628015, 3.9402, 3.573709], [4.628015, 3.9402, 11.617749], [4.628015, 3.9402, 19.661789], [5.04282, 5.520173, 6.03303], [5.04282, 5.520173, 14.07707], [3.50268, 2.671673, 6.03303], [3.50268, 2.671673, 14.07707], [3.50268, 2.671673, 22.12111], [0.0, 0.0, 0.0], [0.0, 0.0, 8.04404], [0.0, 0.0, 16.08808], [2.8485, 2.8485, 8.04404], [2.8485, 2.8485, 16.08808], [0.0, 0.0, 4.02202], [0.0, 0.0, 12.06606], [0.0, 0.0, 20.1101], [2.8485, 2.8485, 4.02202], [2.8485, 2.8485, 12.06606], [2.8485, 2.8485, 20.1101], [2.891847, 5.49618, 2.01101], [2.891847, 5.49618, 10.05505], [2.891847, 5.49618, 18.09909], [5.653653, 2.64768, 2.01101], [5.653653, 2.64768, 10.05505], [5.653653, 2.64768, 18.09909], [2.805153, 0.20082, 6.03303], [2.805153, 0.20082, 14.07707], [0.043347, 3.04932, 6.03303], [0.043347, 3.04932, 14.07707], [0.043347, 3.04932, 22.12111], [1.134116, 1.710686, 23.723693], [1.134116, 1.710686, 32.212511], [1.134116, 1.710686, 40.701329], [3.982616, 1.137814, 24.762935], [3.982616, 1.137814, 33.251753], [3.982616, 1.137814, 41.740571], [3.982616, 1.137814, 0.519621], [1.714384, 4.559186, 23.723693], [1.714384, 4.559186, 32.212511], [1.714384, 4.559186, 40.701329], [4.562884, 3.986314, 24.762935], [4.562884, 3.986314, 33.251753], [4.562884, 3.986314, 41.740571], [4.562884, 3.986314, 0.519621], [0.614206, 0.208867, 26.365519], [0.614206, 0.208867, 34.854337], [0.614206, 0.208867, 43.343155], [2.234294, 3.057367, 26.365519], [2.234294, 3.057367, 34.854337], [2.234294, 3.057367, 43.343155], [1.134116, 1.710686, 29.007344], [1.134116, 1.710686, 37.496162], [1.134116, 1.710686, 45.98498], [3.982616, 1.137814, 27.968102], [3.982616, 1.137814, 36.45692], [3.982616, 1.137814, 44.945738], [1.714384, 4.559186, 29.007344], [1.714384, 4.559186, 37.496162], [1.714384, 4.559186, 45.98498], [4.562884, 3.986314, 27.968102], [4.562884, 3.986314, 36.45692], [4.562884, 3.986314, 44.945738], [5.082794, 5.488133, 22.12111], [5.082794, 5.488133, 30.609928], [5.082794, 5.488133, 39.098746], [5.082794, 5.488133, 47.587564], [3.462706, 2.639633, 30.609928], [3.462706, 2.639633, 39.098746], [3.462706, 2.639633, 47.587564], [0.0, 0.0, 24.243314], [0.0, 0.0, 32.732132], [0.0, 0.0, 41.22095], [2.8485, 2.8485, 24.243314], [2.8485, 2.8485, 32.732132], [2.8485, 2.8485, 41.22095], [2.8485, 2.8485, -0.0], [0.0, 0.0, 28.487723], [0.0, 0.0, 36.976541], [0.0, 0.0, 45.465359], [2.8485, 2.8485, 28.487723], [2.8485, 2.8485, 36.976541], [2.8485, 2.8485, 45.465359], [2.929678, 5.437587, 26.365519], [2.929678, 5.437587, 34.854337], [2.929678, 5.437587, 43.343155], [5.615822, 2.589087, 26.365519], [5.615822, 2.589087, 34.854337], [5.615822, 2.589087, 43.343155], [2.767322, 0.259413, 22.12111], [2.767322, 0.259413, 30.609928], [2.767322, 0.259413, 39.098746], [2.767322, 0.259413, 47.587564], [0.081178, 3.107913, 30.609928], [0.081178, 3.107913, 39.098746], [0.081178, 3.107913, 47.587564]]}, "structure_after_relaxing_A": {"symbols": ["O", "O", "O", "O", "O", "O", "O", "O", "O", "O", "O", "O", "O", "O", "O", "O", "O", "O", "O", "O", "O", "O", "O", "O", "O", "O", "O", "O", "O", "O", "O", "O", "O", "Sc", "Sc", "Sc", "Sc", "Sc", "Sc", "Sc", "Sc", "Sc", "Sc", "Sc", "Bi", "Bi", "Bi", "Bi", "Bi", "Bi", "Bi", "Bi", "Bi", "Bi", "Bi", "O", "O", "O", "O", "O", "O", "O", "O", "O", "O", "O", "O", "O", "O", "O", "O", "O", "O", "O", "O", "O", "O", "O", "O", "O", "O", "O", "O", "O", "O", "O", "O", "O", "O", "O", "O", "O", "O", "O", "In", "In", "In", "In", "In", "In", "In", "In", "In", "In", "In", "In", "In", "La", "La", "La", "La", "La", "La", "La", "La", "La", "La", "La", "La", "La"], "cell": [[5.697, 0.0, 0.0], [0.0, 5.697, 0.0], [0.0, 0.0, 49.709768]], "positions": [[1.128832, 1.655838, 49.16014], [1.068985, 1.7568, 7.595729], [1.071633, 1.758532, 15.641809], [3.917485, 1.0917, 8.492351], [3.930918, 1.097069, 16.550835], [1.671657, 4.550085, 49.161584], [1.779515, 4.6053, 7.595729], [1.782127, 4.603872, 15.635817], [4.628015, 3.9402, 8.492351], [4.646814, 3.931299, 16.526237], [0.666646, 0.179661, 2.004149], [0.65418, 0.176827, 10.05505], [0.660339, 0.198199, 18.098461], [2.166052, 3.033415, 2.035716], [2.19432, 3.025327, 10.05505], [2.201395, 3.00043, 18.0904], [1.070452, 1.751982, 4.477742], [1.068985, 1.7568, 12.514371], [1.133549, 1.714717, 20.626537], [3.904346, 1.082321, 3.56312], [3.917485, 1.0917, 11.617749], [3.904488, 1.069131, 19.699631], [1.778145, 4.603205, 4.475802], [1.779515, 4.6053, 12.514371], [1.755218, 4.573236, 20.518569], [4.637442, 3.93135, 3.567458], [4.628015, 3.9402, 11.617749], [4.62838, 3.930345, 19.66514], [5.043249, 5.519955, 6.028243], [5.04282, 5.520173, 14.07707], [3.503593, 2.671795, 6.032105], [3.50268, 2.671673, 14.07707], [3.524418, 2.650865, 22.126375], [0.020636, 0.00495, -0.047456], [0.0, 0.0, 8.04404], [0.006653, -0.000136, 16.088634], [2.8485, 2.8485, 8.04404], [2.853513, 2.850952, 16.087824], [0.005403, -0.000886, 4.013113], [0.0, 0.0, 12.06606], [0.011772, -0.019329, 20.127654], [2.846298, 2.848173, 4.027002], [2.8485, 2.8485, 12.06606], [2.854271, 2.871154, 20.097574], [2.889905, 5.508403, 2.001024], [2.891847, 5.49618, 10.05505], [2.891501, 5.513876, 18.120911], [5.647564, 2.653581, 2.000088], [5.653653, 2.64768, 10.05505], [5.658644, 2.643963, 18.079883], [2.80413, 0.199495, 6.03331], [2.805153, 0.20082, 14.07707], [0.045781, 3.049663, 6.032416], [0.043347, 3.04932, 14.07707], [0.071251, 3.033264, 22.117738], [1.082951, 1.764448, 23.695366], [1.134116, 1.710686, 32.212511], [1.133917, 1.710553, 40.702002], [3.958556, 1.130514, 24.73023], [3.982616, 1.137814, 33.251753], [3.982417, 1.13798, 41.745706], [3.915591, 1.030483, 0.393513], [1.791998, 4.633414, 23.831322], [1.714384, 4.559186, 32.212511], [1.714928, 4.559596, 40.701764], [4.546512, 4.003076, 24.809914], [4.562884, 3.986314, 33.251753], [4.563302, 3.985605, 41.745466], [4.679964, 3.915077, 0.399872], [0.603266, 0.223538, 26.355713], [0.614206, 0.208867, 34.854337], [0.611744, 0.207453, 43.345804], [2.228945, 3.039055, 26.371604], [2.234294, 3.057367, 34.854337], [2.235271, 3.056623, 43.342116], [1.133287, 1.708654, 29.012957], [1.134116, 1.710686, 37.496162], [1.134467, 1.706334, 45.974264], [3.983625, 1.139958, 27.964973], [3.982616, 1.137814, 36.45692], [3.97961, 1.131112, 44.958145], [1.714429, 4.561513, 28.999353], [1.714384, 4.559186, 37.496162], [1.710306, 4.554845, 45.983766], [4.564562, 3.983249, 27.98123], [4.562884, 3.986314, 36.45692], [4.56406, 3.983588, 44.957647], [5.127028, 5.536402, 22.120506], [5.082007, 5.488399, 30.610901], [5.082794, 5.488133, 39.098746], [5.107158, 5.50326, 47.628744], [3.461014, 2.638301, 30.611396], [3.462706, 2.639633, 39.098746], [3.456614, 2.650911, 47.578829], [-0.00391, -0.017231, 24.235706], [0.0, 0.0, 32.732132], [-0.000419, -0.000509, 41.223166], [2.847444, 2.858307, 24.255779], [2.8485, 2.8485, 32.732132], [2.849344, 2.848598, 41.220823], [2.846191, 2.853721, -0.036009], [-0.002762, 0.001367, 28.48698], [0.0, 0.0, 36.976541], [-0.001297, -0.002378, 45.475836], [2.846608, 2.846065, 28.490759], [2.8485, 2.8485, 36.976541], [2.844746, 2.84678, 45.461066], [2.92229, 5.432634, 26.362141], [2.929678, 5.437587, 34.854337], [2.926964, 5.4384, 43.346533], [5.608851, 2.588611, 26.374544], [5.615822, 2.589087, 34.854337], [5.616403, 2.587309, 43.348769], [2.799507, 0.244997, 22.164693], [2.76554, 0.258193, 30.609404], [2.767322, 0.259413, 39.098746], [2.776007, 0.256612, 47.586977], [0.078134, 3.108344, 30.610164], [0.081178, 3.107913, 39.098746], [0.084622, 3.104566, 47.583651]]}}, "run_times": ["r²SCAN relaxation of a strained layer in the DFT code, 4 runs (20 atoms): 30 to 52 s each on 16 vCPUs (AMD EPYC, Intel Xeon).", "r²SCAN bands and permittivity of a strained layer in the DFT code, 2 runs (20 atoms): 56 to 62 s each on 16 vCPUs (AMD EPYC).", "r²SCAN, HSE06, dielectric-dependent hybrid and spin–orbit levels of a strained layer in the DFT code, 2 runs (20 atoms): 135 to 326 s each on 16 vCPUs (AMD EPYC, Intel Xeon).", "r²SCAN relaxation of the superlattice (120 atoms): 187 s on 16 vCPUs (AMD EPYC)."]}